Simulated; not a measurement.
{"formula": "Sc2ZrAg6", "space_group": "C2/m", "property": "relaxed structure and formation energy", "method": {"name": "r²SCAN", "program": "dft", "known_error": "On alloys and other crystals with few anions or none in our tests, it missed measured formation enthalpies by 0.05 eV per atom and volumes by 1.5% on average. Its competing phases and elements may have used any of our builds. Put on one zero, their energies agreed within 0.13 meV per atom in nine of ten, but about one magnetic run in fifty ended in another state."}, "notes": ["A learned potential took the relaxation's first steps, and DFT finished it. No distortion of lower symmetry was looked for, except any that an order of spins or orbitals brings, so the crystal may be unstable against one.", "The hull is built from a list of measured and predicted phases of these elements, in the same method. Most of those were relaxed by a learned potential and then loosely by DFT, which in a few left the potential's cell as it was.", "In our tests the cohesive energies of 22 transition metals missed by 0.4 eV per atom on average, and a compound carries its elements' errors in proportion.", "The states at the Fermi level are averaged over about 0.1 eV.", "A label such as Ag1 counts that element's sites, in the structure's order.", "The formation energy is relative to hcp Sc (ferromagnetic in r²SCAN, unlike the real metal; the moments lower that metal by about 40 meV per Sc atom), ω-Zr (lower in r²SCAN than its usual form) and fcc Ag.", "Our list of phases has no other structure of this formula, so none was compared."], "structure": {"cell": {"a": 5.05, "b": 15.285, "c": 5.048, "beta": 119.13}, "sites": [["Sc", "4g", 0, 0.1643, 0], ["Zr", "2c", 0, 0, 0.5], ["Ag", "4i", 0.3383, 0, 0.1726], ["Ag", "8j", 0.1666, 0.3332, 0.3349]], "relaxed_in": "r²SCAN", "before_relaxation": {"source": "a calculated one from the Alexandria database", "space_group": "C2/m", "cell": {"a": 5.099, "b": 15.402, "c": 5.092, "beta": 119.23}, "sites": [["Sc", "4g", 0, 0.1644, 0], ["Zr", "2c", 0, 0, 0.5], ["Ag", "4i", 0.3367, 0, 0.1718], ["Ag", "8j", 0.1667, 0.3331, 0.3342]]}}, "values": {"formation_energy_eV_per_atom": -0.124, "energy_above_hull_meV_per_atom": 102, "cohesive_energy_eV_per_atom": 3.56, "band_gap_eV": 0.0, "states_at_fermi_level_per_eV_per_atom": 0.45, "unenhanced_sommerfeld_coefficient_mJ_per_K2_per_mol_of_atoms": 1.07, "density_g_per_cm3": 8.08, "volume_Å3_per_atom": 18.91, "magnetic_order": "none", "dimensions_of_bonding": 3, "is_polar": false, "nearest_neighbours_Å": {"Ag–Ag": 2.89, "Zr–Ag": 2.9, "Sc–Ag": 2.91}, "neighbours": {"Sc": "10 Ag at 2.91 to 2.97 Å, 2 Zr at 3.56 Å and 2 Sc at 3.64 Å", "Zr": "10 Ag at 2.90 to 2.97 Å and 4 Sc at 3.56 Å", "Ag1": "5 Ag at 2.89 to 2.99 Å, 3 Zr (1 at 2.90, 1 at 2.92 and 1 at 2.97 Å) and 2 Sc at 2.92 Å", "Ag2": "5 Ag at 2.89 to 2.95 Å, 4 Sc at 2.91 to 2.97 Å and 1 Zr at 2.94 Å"}, "lowest_mixture_of_other_formulas": [{"formula": "ScAg2", "space_group": "I4/mmm", "share_of_atoms": 0.5, "formation_energy_eV_per_atom": -0.292, "structure_is_from": "the Materials Project"}, {"formula": "ScAg4", "space_group": "I4/m", "share_of_atoms": 0.278, "formation_energy_eV_per_atom": -0.187, "structure_is_from": "the Materials Project"}, {"formula": "ZrAg", "space_group": "P4/nmm", "share_of_atoms": 0.222, "formation_energy_eV_per_atom": -0.123, "structure_is_from": "the Materials Project"}], "energy_above_that_mixture_meV_per_atom": 102}, "notes_on_the_results": {"notes": ["No lower state came from starting with parallel or opposed spins."]}, "run_times": {"relaxation_and_ground_state": ["The learned potential PET-MAD, first guess at the structure, which DFT may not use (9 atoms): 9 s on 4 vCPUs (AMD EPYC).", "r²SCAN single point, 2 runs (9 atoms): 17 s (192 k-points, light settings) and 27 s (60 k-points, spin-polarised) on 4 vCPUs (Intel Xeon).", "r²SCAN single point, 8 runs: from 6 s (9 atoms, 192 k-points, spin-polarised, light settings) to 43 s (18 atoms, 96 k-points, spin-polarised, light settings) on 16 vCPUs, summing to 3.0 min.", "r²SCAN relaxation (9 atoms, 240 k-points, 5 steps): 21 s on 16 vCPUs (Intel Xeon).", "r²SCAN single point with band energies (9 atoms, 320 k-points, bands at 432 k-points): 28 s on 16 vCPUs (Intel Xeon).", "Together these used 65 vCPU-minutes."]}}